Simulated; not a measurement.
{"what": "the O 1s and Si 2p XPS lines at a defect", "defect": "a dangling bond on O, backed by one Si", "place": "5.4 Å into the amorphous SiO₂ from interface 1, strained Si₀.₇₅Ge₀.₂₅(001) under SiO₂", "stack": "SiO₂ on strained Si₀.₇₅Ge₀.₂₅(001)", "series": ["XPS lines: the dangling bonds of one stack, in a stack of SiO₂ on strained Si₀.₇₅Ge₀.₂₅(001)", "XPS lines: the dangling bond left at site 115 in a stack of SiO₂ on Si(001) (model 3), and in stacks of the same bonding, by the channel's share of Ge"], "model": "The clean cell has 208 atoms and is 10.9 × 10.9 Å in the plane. It repeats 18 Å of Si₀.₇₅Ge₀.₂₅ and 12 Å of amorphous SiO₂, with no vacuum. In the plane the Si₀.₇₅Ge₀.₂₅ has r²SCAN's lattice constant of Si (a = 5.444 Å). The alloy is ordered, but its atoms that bond to the film's anions are all Si, and so are those that bear H. Its band edges are those of a 16-atom cell of another order, which in r²SCAN lay within 0.06 eV (about 10% of the gap) of the mean of six random 64-atom ones. The film is one small, fully bonded network of about 2.2 g/cm³, which stands in for the glass. The channel's atoms with one, two and three bonds to O number 2, 5 and 2 at interface 1, and 2, 5 and 0 at interface 2. The cell has the bonds of a model of SiO₂ on Si(001). That is one of 48 networks that were annealed by switching bonds under a model of springs, with six H atoms on chosen sorts of site. The learned potential PET-MAD relaxed the lowest, and r²SCAN chose among eight for a low energy, a clean gap, a small field in the channel and a usual density. The cell was aged until 47 anneals and pushes with PET-MAD proposed nothing that r²SCAN put 0.01 eV lower. r²SCAN then relaxed its atoms and its period. A real interface has many local structures, and this is only one. The disorder of so small a cell leaves a built-in field of about 0.5 V/nm in the film, in HSE06, which shifts its levels with depth. The alloy's order has two planes of pure Si and two of half Ge in turn, which a trend with depth will follow. The three planes beside interface 2 have no Ge.", "method": "XPS binding energies by ΔSCF in VASP 6.6.1, with plane waves to 420 eV and PAW potentials, in the screened hybrid HSE06, the meta-GGA r²SCAN and the GGA PBEsol, each self-consistent. A binding energy is the total energy with one core electron taken from one atom, less the ground state's, with the atoms held. The valence electrons relax about the hole. The hole is spherical and has no spin, and the other core electrons are frozen, so there are no multiplets, spin–orbit splittings, satellites or widths. The structures were relaxed beforehand in our DFT code's HSE06. The runs have the one k-point (¼, ¼, ¼). The electron leaves the cell, and the hole's periodic images are removed by this study's own solution of Komsa and Pasquarello's model, with the layers' calculated optical permittivities. That leaves a lone hole at its nearest interface, with the thick layer on each side going on for ever, and with any layer of under 8.5 Å between them as it is. No layer has free carriers. The defect has the lowest form that a search found near its site, from starts that were built by rule or proposed by learned potentials. It's named as it was built, and its bonds show what it became. Only a few of the added and near atoms have a hole. Most near ones were picked for a bond to an added atom or for the largest change of their potential in our DFT code, so they aren't typical. Each charge has the spin that a search for lower electronic states found in our DFT code, and keeps it with the hole. Of the charges that stayed at the defect, those given are up to three that HSE06 has lowest as the Fermi level crosses the gap of Si₀.₇₅Ge₀.₂₅, with the one at its top, and the neutral one of a bare O vacancy. None under −4 was tried, and those over +4 only for some impurities and added protons. The defect's own images are removed by that model too, with static permittivities, and its cell is lined up with the clean stack at the far atoms. The PAW files are Ge_d_GW, H, O and Si_GW. VASP's warning from BRMIX comes once, as a charged cell's run starts from neutral atoms' densities, and is harmless there. Where mixing didn't settle, a run went on by direct minimisation, and any error from FEXCP is that first try's.", "known_errors": "Against measurements, this study's HSE06 values (r²SCAN's at metals) were off on average by 0.32 eV (28.4%) in 55 shifts of atoms at interfaces or defects (with the right sign in 50 of the 51 of 0.3 eV or more), 0.33 eV (12.1%) in 16 shifts between layers (with the right sign in 16 of the 16 of 0.3 eV or more) and 0.42 eV (42% of a typical shift of 1 eV) in 38 lines counted from another element's or from a metal's Fermi level. Our marks are 25% with nine right signs in ten for each of the first two groups, and 0.5 eV for the third. By those, the first misses. Without GeO₂'s values, whose miss led us to change Ge's PAW file, the first group was 0.29 eV (26.6%) off, and the first misses. 49 more measured values have no calculated one. A measured peak's assignment to a bonding is itself often inferred, and some were measured on another shell, as Ga's and Ge's 3d. Of the shifts in the first two groups, O's 12 were 0.50 eV (32.1%) off; Si's 36 were 0.20 eV (10.8%) off. As a test of the frozen core, HSE06's shifts between gas molecules were set against all-electron ΔSCF in PySCF: O 1s was, on average over 15 shifts, 0.02 eV (1%) off; Si 2p was, on average over 5 shifts, 0.26 eV (12%) too large. In r²SCAN, a cell of twice the area moved six shifts in three clean stacks by up to 0.04 eV (4% of a shift of 1 eV), and a 4 × 4 mesh of k-points by up to 0.01. A shift between two layers includes this model's interface dipole. Its error can only be judged from the band offsets, which have the functional's own error too. Over this study's defects the size checks average 0.02, 0.03 and 0.07 eV at charges 0, ±1 and ±2 (about 9, 3 and 6% of the initial-state changes), though far-reaching forms have none. At ±3 and ±4, where few have one, the correction for the defect's images averages 0.4 eV (25%). No higher charge has one, so those are the least sure. ", "conventions": "A shift is positive where the binding energy is higher, and counts from a layer's mean line in the clean stack: O 1s from that of the amorphous SiO₂ and Si 2p from that of the Si₀.₇₅Ge₀.₂₅. A mean line is that of the layer's regular inner atoms, with their mean initial state and the mean screening of up to three of them. A shift's initial-state part is that of the core's Kohn–Sham level in the ground state, and its final-state part is the rest, which comes from how the hole is screened. Each binding energy is calculated as a difference from the same line in a gas, and put on an absolute scale by the measured O 1s at 539.9 eV in H₂O (as given in Huang, J. Chem. Theory Comput., 20, 7990, 2024) and Si 2p at 107.3 eV in SiH₄ (as given in Ozaki, arXiv:1607.05544, 2016). A shift uses no measured value. The valence edge of Si₀.₇₅Ge₀.₂₅ is its bulk's, at the layer's middle in the clean stack, in each functional's own bands, and a crystal's includes spin–orbit coupling. Its distance from this cell's last filled level is our DFT code's, with r²SCAN's for PBEsol. A measurement from the Fermi level is higher by that level's height over the edge. An IAO charge is an atom's charge in our DFT code's intrinsic atomic orbitals, in HSE06, without the hole. Atoms keep their numbers in the clean stack. A depth counts from the plane that divides two layers, which an interface's own atoms can lie on either side of. Both interfaces are strained Si₀.₇₅Ge₀.₂₅(001) under SiO₂. Added atoms follow the last. A change is an atom's binding energy with the defect, less its own in the clean stack. Places in Å count from the defect's centre, with z across the layers. A size check is what a cell of twice the area, relaxed again, would add to a line's initial-state part, going by the potential at that atom in our DFT code's HSE06. The values don't include it.", "mean_lines_of_the_clean_stack": [{"line": "Si 2p", "layer": "Si₀.₇₅Ge₀.₂₅", "inner_atoms": 56, "of_which_a_hole_counts_in_the_mean": 1, "shift_eV": "the zero", "Si 2p binding energy from the valence edge of Si₀.₇₅Ge₀.₂₅, eV": {"HSE06": 99.41, "r²SCAN": 99.53, "PBEsol": 99.84}, "standard_deviation_of_their_initial_state_shifts_in_PBEsol_eV": 0.09, "slope_of_the_layer's_initial_state_shifts_along_z_in_PBEsol_eV_per_nm": -0.04, "part of the line that is screening by the other layers, in the continuum model, eV": 0.02}, {"line": "Si 2p", "layer": "amorphous SiO₂", "inner_atoms": 17, "of_which_a_hole_counts_in_the_mean": 3, "shift_eV": {"HSE06": 4.19, "r²SCAN": 4.3, "PBEsol": 3.9}, "Si 2p binding energy from the valence edge of Si₀.₇₅Ge₀.₂₅, eV": {"HSE06": 103.6, "r²SCAN": 103.83, "PBEsol": 103.75}, "standard_deviation_of_their_initial_state_shifts_in_PBEsol_eV": 0.22, "slope_of_the_layer's_initial_state_shifts_along_z_in_PBEsol_eV_per_nm": 0.67, "part of the line that is screening by the other layers, in the continuum model, eV": -0.24}, {"line": "O 1s", "layer": "amorphous SiO₂", "inner_atoms": 28, "of_which_a_hole_counts_in_the_mean": 3, "shift_eV": "the zero", "O 1s binding energy from the valence edge of Si₀.₇₅Ge₀.₂₅, eV": {"HSE06": 532.59, "r²SCAN": 532.88, "PBEsol": 533.03}, "standard_deviation_of_their_initial_state_shifts_in_PBEsol_eV": 0.15, "slope_of_the_layer's_initial_state_shifts_along_z_in_PBEsol_eV_per_nm": 0.67, "part of the line that is screening by the other layers, in the continuum model, eV": -0.24}], "the_same_atoms_in_the_clean_stack": [{"atom": "O114", "place": "5.3 Å into the amorphous SiO₂ from interface 1", "bonds_angstrom": {"H115": 0.96, "Si124": 1.611}, "bond_angles_degrees": [121], "iao_charge": -0.86, "O 1s shift, eV": {"HSE06": -0.17, "r²SCAN": -0.18, "PBEsol": -0.23}, "parts_of_PBEsol's_shift_eV": {"initial_state": -0.58, "final_state": 0.35}}, {"atom": "Si124", "place": "3.8 Å into the amorphous SiO₂ from interface 1", "bonds_angstrom": {"O177": 1.608, "O114": 1.611, "O157": 1.619, "O166": 1.637}, "iao_charge": 1.84, "Si 2p shift, eV": {"HSE06": 3.77, "r²SCAN": 3.87, "PBEsol": 3.5}, "parts_of_PBEsol's_shift_eV": {"initial_state": 1.05, "final_state": 2.45}}], "with_the_defect": [{"charge": "−1", "net_spin_moment_mu_B": 0, "Fermi levels at which our DFT code's HSE06 has it lowest of the charges that stayed at the defect, in eV over the valence edge of Si₀.₇₅Ge₀.₂₅ where that layer comes nearest, in a gap of 0.91 eV": [0.0, 0.91], "place": "5.5 Å into the amorphous SiO₂ from interface 1", "atoms_with_a_hole": [{"atom": "O114", "which": "0.0 Å from the defect's centre", "place": "5.4 Å into the amorphous SiO₂ from interface 1", "bonds_angstrom": {"Si124": 1.532}, "iao_charge": -1.06, "O 1s shift, eV": {"HSE06": -5.43, "r²SCAN": -5.37, "PBEsol": -5.19}, "parts_of_PBEsol's_shift_eV": {"initial_state": -4.64, "final_state": -0.55}, "change_eV": {"HSE06": -5.26, "r²SCAN": -5.2, "PBEsol": -4.96}, "parts_of_PBEsol's_change_eV": {"initial_state": -4.05, "final_state": -0.91}, "size_check_eV": -0.03}, {"atom": "Si124", "which": "1.5 Å from the defect's centre", "place": "4.0 Å into the amorphous SiO₂ from interface 1", "bonds_angstrom": {"O114": 1.532, "O177": 1.661, "O157": 1.674, "O166": 1.688}, "iao_charge": 1.72, "Si 2p shift, eV": {"HSE06": 1.04, "r²SCAN": 1.17, "PBEsol": 0.9}, "parts_of_PBEsol's_shift_eV": {"initial_state": -1.45, "final_state": 2.35}, "change_eV": {"HSE06": -2.73, "r²SCAN": -2.7, "PBEsol": -2.6}, "parts_of_PBEsol's_change_eV": {"initial_state": -2.5, "final_state": -0.1}, "size_check_eV": -0.02}], "near_atoms_angstrom": {"O114": [0.0, 0.0, 0.0], "Si124": [0.14, 0.45, -1.46], "O177": [-0.95, -0.21, -2.53], "O157": [1.61, 0.14, -2.2], "O166": [-0.04, 2.1, -1.77], "O148": [1.12, 1.6, 2.26], "O162": [-0.85, -0.14, 2.99], "O168": [1.9, 2.47, -0.08], "Si126": [0.7, 3.19, -0.87], "Si142": [0.42, 0.75, 3.4], "Si119": [2.3, 2.31, 1.45], "Si127": [3.04, -0.49, -1.96], "O158": [3.62, -0.35, -0.45], "Si138": [-1.58, -1.57, -3.03], "O147": [-0.26, 3.86, 0.25], "O192": [-0.93, -2.95, -2.47], "O150": [-3.18, -1.38, 2.31]}, "PBEsol's initial-state changes of the near atoms' lines, with no hole, eV": {"O114 1s": -4.05, "Si124 2p": -2.5, "O177 1s": -1.36, "O157 1s": -1.45, "O166 1s": -1.5, "O148 1s": -1.26, "O162 1s": -0.85, "O168 1s": -1.04, "Si126 2p": -1.03, "Si142 2p": -0.83, "Si119 2p": -0.97, "Si127 2p": -0.9, "O158 1s": -0.76, "Si138 2p": -0.83, "O147 1s": -0.77, "O192 1s": -0.66, "O150 1s": -0.57}}], "agreement_of_the_functionals_on_the_changes": {"margin": 0.1, "all methods": {"on_each_atom's_sign": {"agree": 2, "disagree": 0}, "on_each_pair's_order": {"agree": 1, "disagree": 0}}, "r²SCAN against HSE06": {"on_each_atom's_sign": {"agree": 2, "disagree": 0}, "on_each_pair's_order": {"agree": 1, "disagree": 0}, "mean_difference": 0.045, "mean_absolute_difference_as_percent_of_the_mean_size": 1.1, "mean_absolute_difference_in_changes_between_atoms_as_percent_of_their_mean_size": 1.2}, "PBEsol against HSE06": {"on_each_atom's_sign": {"agree": 2, "disagree": 0}, "on_each_pair's_order": {"agree": 1, "disagree": 0}, "mean_difference": 0.215, "mean_absolute_difference_as_percent_of_the_mean_size": 5.4, "mean_absolute_difference_in_changes_between_atoms_as_percent_of_their_mean_size": 6.7}}, "median minutes for one hole on 32 CPUs, with each functional starting from the last one's orbitals": {"PBEsol": 3.5, "r²SCAN": 4.1, "HSE06": 21.6}, "run_times": ["single points of the ground state in VASP, in PBEsol, then r²SCAN, then HSE06, 2 runs (207 to 208 atoms): 2,335 to 2,430 s each on 32 vCPUs (AMD EPYC).", "single points with a core hole in VASP, in PBEsol, then r²SCAN, then HSE06, 11 runs (207 to 208 atoms): 1,120 to 2,847 s each on 32 vCPUs (AMD EPYC, Intel Xeon)."]}